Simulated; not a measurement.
{"formula": "ZnTe", "space_group": "P6_3mc", "property": "point defect", "of": {"defect": "interstitial Zn"}, "method": {"name": "DD-RSH-CAM supercell at one k-point, with the atoms held where r²SCAN+rVV10 left them after a search in PBEsol, and corrected for its size", "program": "VASP 6.6.1, with our DFT code for the band gap and the permittivities, and pydefect 0.10.1 for the correction", "known_error": "This sort of defect wasn't checked systematically, but donors' levels deeper than 0.1 eV were 0.4 eV from measured ones on average, and anion vacancies' 0.2 eV."}, "notes": ["Charges from +2 to −2 were calculated, in a supercell of 48 atoms whose images lie 11.1 Å apart. There, at one mean-value k-point, away from Γ, VASP relaxed 15 defect structures with PBEsol, and then, with r²SCAN+rVV10, the best at each charge that the defect held. A relaxation stops, often at its first step in the second functional, once it is predicted to gain under 4 meV more in the first or 8 meV in the second, and that gain is counted. One that runs out of steps may have up to 50 meV left. The size correction (after Kumagai and Oba) uses a static permittivity of 9.8 to 10.3 by axis.", "Each charge's spin was chosen at a k-point that splits degenerate levels, and in PBEsol unless another came close there, so a higher one may be the true one. Only the nearest neighbours are listed, so longer bonds may be left out.", "The remaining notes are on the crystal's structure and ground state.", "A real form can lie above another if it is made at high pressure or temperature. DFT can also misrank two forms, as r²SCAN puts rutile above anatase, and hcp Co above bcc.", "The gap in r²SCAN+rVV10 is typically 20 to 30% too narrow, by our tests.", "With spin–orbit coupling a gap in r²SCAN+rVV10 is usually too narrow, so it needn't be nearer the real one than the gap without."], "values": {"host_band_gap_eV": 2.84, "stable_charges": [2, 1, 0], "transition_levels": [{"charges": "+2/+1", "above_valence_band_eV": 0.69, "below_conduction_band_eV": 2.15}, {"charges": "+1/0", "above_valence_band_eV": 1.39, "below_conduction_band_eV": 1.44}]}, "structure": {"cell": {"a": 4.288, "c": 7.065}, "sites": [["Zn", "2b", "1/3", "2/3", 0], ["Te", "2b", "1/3", "2/3", 0.3732]], "relaxed_in": "r²SCAN+rVV10", "starting_structure": "a measured one from the Crystallography Open Database"}, "ground_state": {"method": "r²SCAN+rVV10", "program": "our DFT code", "energy_above_hull_meV_per_atom": 6, "magnetic_order": "none"}, "notes_on_the_results": {"notes": ["VASP then ran DD-RSH-CAM on five of the defect's structures and on the perfect cell, with the atoms held. Those are the states that were stable in r²SCAN or might become so, and the hybrid hasn't tested any other charge. The valence-band top is the perfect cell's highest level, moved by r²SCAN's step from its k-point to the true top, and the gap of 2.8 eV is DD-RSH-CAM's by our DFT code. These values leave out spin–orbit coupling, which narrows the ground state's gap by 0.28 eV. DD-RSH-CAM's share of exact exchange falls from 100% at short range to 13% at long range, which is the inverse of the crystal's electronic permittivity, and is half way between at 0.4 Å.", "As the Fermi level rises through the gap, the defect's charge goes from +2 to +1, then 0. (+2/+1) lies 0.69 eV above the valence-band top and 2.15 eV below the conduction-band bottom. (+1/0) lies 1.39 eV above the valence-band top and 1.44 eV below the conduction-band bottom. No negative state was found to be stable in the gap (though the crossing (0/−2) lies only 0.18 eV inside the conduction band).", "Counting from the valence-band top, the study from r²SCAN+rVV10's energies, in HSE06's gap of 2.3 eV, has (+2/+1) at 0.59 eV; (+1/0) at 1.01 eV. That puts (+2/+1) 1.75 eV and (+1/0) 1.34 eV below HSE06's conduction-band bottom.", "At a charge of +2, it has 3 Te at 2.58 Å and 3 Zn at 2.75 Å. At a charge of +1, with one unpaired electron and 43% of the atoms' spin on one Zn, it has 3 Zn at 2.76 to 2.80 Å and 6 Te at 2.87 to 3.24 Å. At a charge of 0, it has 3 Zn at 2.68 to 2.74 Å and 3 Te at 2.94 to 3.00 Å.", "The remaining notes are on the crystal's structure and ground state.", "The crystal lies 6 meV per atom above another structure of this formula, a measured one (COD 1540181) in space group F-43m."]}, "run_times": {"this_property": ["Our DFT code, r²SCAN DFPT permittivity and Born charges with their ground state (4 atoms, 196 k-points, 600-point k-mesh for the density and further k-points of its own for the field's response): 37 s on 4 vCPUs (AMD EPYC).", "Our DFT code, RPA@r²SCAN dielectric matrix at one q-point with its ground state (4 atoms, 2×2×2 k-mesh, 1,010 empty bands, 150 eV screening cutoff): 9 s on 16 vCPUs (AMD EPYC).", "Our DFT code, DD-RSH-CAM single point (4 atoms, 108 k-points): 12 s on 16 vCPUs (Intel Xeon 6975P-C).", "Our DFT code, DD-RSH-CAM's screened stand-in single point with band energies (4 atoms, 108 k-points, bands at 2 k-points): 27 s on 16 vCPUs (AMD EPYC).", "Our DFT code, r²SCAN single point, 2 runs (4 atoms): 5 s (108 k-points) and 8 s (486 k-points) on 4 vCPUs (AMD EPYC).", "Our DFT code, r²SCAN single point with band energies, 3 runs (4 atoms): from 5 s (108 k-points, bands at 3 k-points) to 9 s (108 k-points, bands at 64 k-points) on 4 vCPUs (AMD EPYC), summing to 21 s.", "Our DFT code, HSE06 single point with band energies (4 atoms, 108 k-points, bands at 2 k-points): 36 s on 16 vCPUs (AMD EPYC).", "Our DFT code, r²SCAN DFPT Γ-point phonons, permittivity and Born charges with their ground state (4 atoms, 196 k-points, 600-point k-mesh for the density and further k-points of its own for the field's response): 79 s on 4 vCPUs (AMD EPYC).", "pydefect, finite-size charge corrections, 20 runs: 2 to 3 s each on 4 vCPUs (AMD EPYC), summing to 53 s.", "Its runs, timed or not, include those on the perfect crystal, and the semilocal search for the defect's structures."]}}